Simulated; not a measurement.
{"formula": "ZnBeS2", "space_group": "Cm", "property": "infrared spectrum", "method": {"name": "r²SCAN, from the harmonic vibrations at Γ and the Born charges", "program": "dft", "known_error": "In our tests of r²SCAN on 200 measured infrared and Raman lines of 41 crystals, half of the frequencies were within 1.6% and nine in ten within 7%, soft ones worst, but no intensity was compared with a measurement."}, "notes": ["By symmetry, the optical modes are 14A′ + 7A″, seen in both Raman and infrared spectra.", "Only a few kinds of bond are examined in naming a mode's motion, so it may also stretch others.", "The lines are at their harmonic, transverse frequencies. Stability away from Γ wasn't calculated. Intensities are areas, averaged over directions and for a mole of the formula as it's written. A relative one has the largest as 100. Brackets give the direction of the field that is absorbed. Only the main shares of the kinetic energy are given.", "The remaining notes are on the crystal's structure and ground state.", "The gap in r²SCAN is typically 20 to 30% too narrow, by our tests."], "structure": {"cell": {"a": 11.983, "b": 3.611, "c": 6.317, "beta": 99.55}, "sites": [["Zn", "2a", 0, 0, 0], ["Zn", "2a", 0.2434, 0, 0.7345], ["Be", "2a", 0.4926, 0, 0.4851], ["Be", "2a", 0.7488, 0, 0.2483], ["S", "2a", 0.1962, 0, 0.0763], ["S", "2a", 0.4392, 0, 0.7849], ["S", "2a", 0.6717, 0, 0.5272], ["S", "2a", 0.9284, 0, 0.3209]], "relaxed_in": "r²SCAN", "starting_structure": "a calculated one from the Alexandria database"}, "values": {"infrared_active_lines": 21, "strongest_line_cm-1": 476, "its_intensity_km_per_mol": 422, "total_intensity_km_per_mol": 1805, "highest_polar_longitudinal_frequency_cm-1": 607, "lines": [{"frequency_cm-1": 84, "symmetry": "A″ (∥ b)", "relative_intensity": 0, "raman_active": true, "kinetic_energy": "Zn 76%, S 23%"}, {"frequency_cm-1": 99, "symmetry": "A′ (⊥ b)", "relative_intensity": 0, "raman_active": true, "kinetic_energy": "Zn 66%, S 30%"}, {"frequency_cm-1": 140, "symmetry": "A″ (∥ b)", "relative_intensity": 3, "raman_active": true, "kinetic_energy": "S 54%, Zn 32%"}, {"frequency_cm-1": 144, "symmetry": "A′ (⊥ b)", "relative_intensity": 0, "raman_active": true, "kinetic_energy": "Zn 80%, S 17%"}, {"frequency_cm-1": 179, "symmetry": "A′ (⊥ b)", "relative_intensity": 7, "raman_active": true, "kinetic_energy": "S 50%, Zn 37%"}, {"frequency_cm-1": 181, "symmetry": "A″ (∥ b)", "relative_intensity": 0, "raman_active": true, "kinetic_energy": "S 78%, Be 19%"}, {"frequency_cm-1": 243, "symmetry": "A′ (⊥ b)", "relative_intensity": 20, "raman_active": true, "kinetic_energy": "S 48%, Zn 47%"}, {"frequency_cm-1": 276, "symmetry": "A′ (⊥ b)", "relative_intensity": 3, "raman_active": true, "kinetic_energy": "S 65%, Zn 30%"}, {"frequency_cm-1": 309, "symmetry": "A″ (∥ b)", "relative_intensity": 21, "raman_active": true, "kinetic_energy": "S 79%, Zn 21%"}, {"frequency_cm-1": 309, "symmetry": "A′ (⊥ b)", "relative_intensity": 4, "raman_active": true, "kinetic_energy": "S 84%"}, {"frequency_cm-1": 312, "symmetry": "A″ (∥ b)", "relative_intensity": 0, "raman_active": true, "kinetic_energy": "S 80%, Zn 20%"}, {"frequency_cm-1": 319, "symmetry": "A′ (⊥ b)", "relative_intensity": 16, "raman_active": true, "kinetic_energy": "S 82%, Zn 18%"}, {"frequency_cm-1": 343, "symmetry": "A′ (⊥ b)", "relative_intensity": 5, "raman_active": true, "kinetic_energy": "S 94%"}, {"frequency_cm-1": 345, "symmetry": "A′ (⊥ b)", "relative_intensity": 9, "raman_active": true, "kinetic_energy": "S 92%"}, {"frequency_cm-1": 360, "symmetry": "A′ (⊥ b)", "relative_intensity": 1, "raman_active": true, "kinetic_energy": "S 96%"}, {"frequency_cm-1": 455, "symmetry": "A″ (∥ b)", "relative_intensity": 21, "raman_active": true, "kinetic_energy": "Be 80%, S 20%", "motion": "stretches Be–S"}, {"frequency_cm-1": 476, "symmetry": "A″ (∥ b)", "relative_intensity": 100, "raman_active": true, "kinetic_energy": "Be 80%, S 20%", "motion": "stretches Be–S"}, {"frequency_cm-1": 512, "symmetry": "A′ (⊥ b)", "relative_intensity": 68, "raman_active": true, "kinetic_energy": "Be 81%, S 19%", "motion": "stretches Be–S"}, {"frequency_cm-1": 539, "symmetry": "A′ (⊥ b)", "relative_intensity": 66, "raman_active": true, "kinetic_energy": "Be 88%", "motion": "stretches Be–S"}, {"frequency_cm-1": 551, "symmetry": "A′ (⊥ b)", "relative_intensity": 48, "raman_active": true, "kinetic_energy": "Be 87%", "motion": "stretches Be–S"}, {"frequency_cm-1": 562, "symmetry": "A′ (⊥ b)", "relative_intensity": 35, "raman_active": true, "kinetic_energy": "Be 93%", "motion": "stretches Be–S"}]}, "ground_state": {"method": "r²SCAN", "program": "dft", "energy_above_hull_meV_per_atom": 23, "magnetic_order": "none"}, "notes_on_the_results": {"notes": ["The Born charges, as means over directions and each element's atoms, are 1.92 for Zn, 1.77 for Be and −1.84 for S."]}, "run_times": {"this_property": ["r²SCAN DFPT Γ-point phonons, permittivity and Born charges with their ground state (8 atoms, 80 k-points, further k-points of its own for the field's response): 23 s on 16 vCPUs (AMD EPYC)."]}}